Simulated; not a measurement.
{"formula": "C6H8CdCl2N2", "space_group": "P2_1/m", "property": "vacancy", "of": {"defect": "H vacancy", "site": ["H", "4f", 0.459, 0.1149, 0.1467], "charge": 0}, "method": {"name": "r²SCAN+rVV10 supercell, relaxed in a fixed cell", "program": "dft", "known_error": "In 25 pure metals the vacancy's energy was 0.3 eV from the measured one on average and up to 1.1 eV off, and five vacancies other than O's in compounds with a gap were 0.2 to 1.1 eV too low; no alloy or metallic compound was checked, and of magnetic compounds only two oxides, whose O vacancies were 0.3 and 0.9 eV too high."}, "notes": ["It is in a supercell of 76 atoms that repeats every 9.7 Å.", "In the compound the chemical potential of H is at most its element's, and wherever it is lower, the vacancy costs less by as much.", "Only the neutral defect was calculated, though in a crystal with a gap a charged one may cost less.", "An element's sites are numbered in the order in which the structure lists them.", "The remaining notes are on the crystal's structure and ground state.", "The gap in r²SCAN+rVV10 is typically 20 to 30% too narrow, by our tests."], "structure": {"cell": {"a": 6.062, "b": 7.517, "c": 9.954, "beta": 107.63}, "sites": [["N", "4f", 0.3421, 0.0587, 0.1892], ["H", "4f", 0.1741, 0.0848, 0.6068], ["H", "4f", 0.2546, 0.5779, 0.4105], ["H", "4f", 0.4015, 0.5655, 0.2211], ["H", "4f", 0.459, 0.1149, 0.1467], ["Cd", "2a", 0, 0, 0], ["C", "4f", 0.2119, 0.1576, 0.5224], ["C", "4f", 0.2573, 0.0663, 0.4125], ["C", "4f", 0.3074, 0.1568, 0.3034], ["Cl", "2e", 0.1135, 0.25, 0.8499], ["Cl", "2e", 0.7607, 0.25, 0.0827]], "relaxed_in": "r²SCAN+rVV10", "starting_structure": "a measured one from the Crystallography Open Database"}, "values": {"formation_energy_with_its_atom_put_in_its_element_eV": 1.82, "the_same_with_no_atom_moved_eV": 2.15, "element_as": "H₂ molecules", "change_of_net_moment_muB": 1.0}, "ground_state": {"method": "r²SCAN+rVV10", "program": "dft", "energy_above_hull_meV_per_atom": 137, "magnetic_order": "none"}, "notes_on_the_results": {"notes": ["Of the sites that DFT relaxed, the cheapest is H4.", "Relaxing moves the nearest atom, N, by 0.27 Å outwards. The distances that shorten by 0.4 Å or more, to under 3.6 Å, are 1 Cd–H from 3.97 to 3.47 Å and 1 Cl–H from 3.29 to 2.88 Å.", "The crystal's gap in r²SCAN+rVV10 is 3.44 eV, and the vacancy leaves 1.0 empty states in it, about 1.0 eV above the valence band.", "A learned potential (PET-OMat) gave DFT its first guesses, and found no other low minimum by pushing the atoms around this vacancy. From the undistorted crystal, DFT reached the same energy. Also relaxed: H3, 0.03 eV higher (its largest move is H's 0.47 Å); H1 from the undistorted crystal, 0.85 eV higher (its largest move is C's 0.07 Å). A further site was relaxed only with that potential, which puts H2 higher, though it can misrank them."]}, "run_times": {"this_property": ["The learned potential PET-OMat, relaxations of a supercell with a vacancy (75 atoms, 4 defect positions): 4.0 min on 16 vCPUs (AMD EPYC).", "r²SCAN+rVV10 relaxation in a fixed cell, 13 runs (8 k-points): from 21 s (76 atoms, 6 steps) to 37 s (75 atoms, spin-polarised, 7 steps) on 16 vCPUs (AMD EPYC), summing to 6.4 min.", "r²SCAN+rVV10 single point, 18 runs: from 10 s (38 atoms, 36 k-points) to 36 s (75 atoms, 18 k-points, spin-polarised) on 16 vCPUs (AMD EPYC), summing to 6.4 min.", "r²SCAN+rVV10 single point (38 atoms, 16 k-points): 14 s on 4 vCPUs (AMD EPYC).", "Together these used 4.5 vCPU-hours.", "Its runs, timed or not, include those on the perfect crystal, but not any shared ones behind its element's energy."]}}